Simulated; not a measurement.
{"material": "amorphous Ni₈₅N₁₅", "nominal_atomic_percent": {"N": 15.0, "Ni": 85.0}, "how_its_cells_were_made": "The learned potential PET-MAD-S 1.6 cooled 6 melts of about 100 atoms (starting temperature 1900 to 2100 K) at 42 to 410 K/ps, with its pressure corrected to DFT's, to 45% of their starting temperature, and then to 300 K in a few ps. VASP, in r²SCAN at one k-point, with collinear spin from a ferromagnetic start, then relaxed each glass's atoms and volume at 0 K. Springs keep nitrogen atoms from pairing while a cell is hot, so a real melt might lose that nitrogen as gas. So fast a quench leaves more disorder than a real glass has, and the composition may really crystallise or unmix.", "cell": "Number 3 of 6. One cell's values scatter about the glass's.", "atoms_in_the_cell": {"N": 16, "Ni": 88}, "structure": {"method": "A learned potential's quench, relaxed in r²SCAN by VASP.", "cubic_cell_side_angstrom": 10.307, "positions_angstrom": {"N": [[9.42, 5.87, 4.55], [1.53, 4.98, 0.87], [5.03, 2.45, 1.56], [5.06, 9.46, 0.42], [1.65, 8.9, 1.42], [8.08, 1.59, 2.83], [4.8, 6.29, 9.02], [0.08, 5.83, 7.77], [7.89, 3.95, 0.4], [9.06, 7.11, 1.33], [0.31, 2.93, 4.33], [10.21, 0.87, 9.17], [1.51, 8.81, 8.55], [8.31, 9.07, 4.9], [7.44, 5.27, 6.76], [1.38, 1.73, 1.66]], "Ni": [[5.06, 5.5, 0.34], [1.86, 4.79, 2.75], [7.66, 8.18, 1.66], [7.78, 2.92, 4.14], [5.03, 0.5, 9.49], [9.02, 7.54, 9.88], [1.01, 0.49, 5.06], [1.02, 2.32, 9.05], [2.7, 8.07, 7.39], [5.39, 6.49, 4.84], [5.59, 2.3, 4.93], [9.8, 4.34, 3.53], [1.48, 0.06, 2.53], [0.35, 6.25, 1.5], [0.81, 6.37, 4.31], [3.93, 1.32, 2.56], [2.93, 6.17, 8.85], [5.05, 0.66, 6.71], [3.56, 5.17, 5.86], [8.62, 2.78, 1.56], [1.64, 2.06, 6.72], [4.39, 7.89, 9.96], [0.12, 7.74, 7.9], [1.62, 7.92, 10.15], [1.07, 8.52, 5.62], [7.08, 0.38, 8.2], [3.97, 2.96, 6.5], [9.08, 7.48, 5.51], [9.12, 1.65, 7.98], [8.59, 5.89, 8.12], [0.68, 3.36, 1.07], [4.53, 8.13, 3.28], [2.33, 4.08, 7.73], [8.0, 3.61, 7.17], [8.26, 0.17, 1.64], [10.13, 8.77, 1.45], [3.85, 5.87, 3.24], [4.85, 2.8, 10.1], [5.45, 8.9, 7.93], [1.81, 2.42, 3.3], [7.67, 0.3, 4.09], [3.29, 1.43, 4.9], [5.85, 4.4, 3.74], [6.85, 9.45, 6.07], [1.5, 3.98, 5.25], [8.68, 6.57, 3.07], [2.9, 9.52, 4.27], [6.9, 6.99, 6.6], [4.67, 6.69, 7.22], [6.38, 3.86, 1.46], [2.85, 10.26, 6.61], [2.71, 1.57, 0.46], [9.21, 10.04, 6.22], [5.9, 2.46, 7.94], [8.96, 9.95, 9.63], [0.71, 10.28, 7.78], [3.4, 9.47, 1.24], [2.07, 7.76, 2.76], [5.22, 0.03, 4.24], [2.97, 7.21, 5.01], [6.29, 1.66, 2.57], [7.41, 1.55, 6.22], [9.68, 2.32, 5.74], [7.86, 5.73, 0.78], [1.47, 6.09, 6.63], [9.86, 1.51, 3.33], [6.74, 9.12, 10.03], [2.88, 9.9, 9.06], [3.69, 3.62, 4.19], [9.21, 3.6, 9.56], [6.07, 6.38, 2.42], [6.57, 6.87, 9.14], [0.02, 4.02, 7.45], [6.9, 8.2, 3.97], [5.85, 4.46, 6.26], [7.78, 5.24, 4.96], [3.37, 1.89, 8.44], [9.83, 9.25, 3.83], [0.03, 1.05, 0.68], [3.99, 3.89, 1.88], [4.59, 4.48, 8.36], [0.67, 5.45, 9.46], [6.82, 4.23, 9.29], [2.9, 6.2, 1.05], [8.06, 8.51, 7.96], [2.71, 4.0, 10.07], [5.86, 9.64, 2.02], [4.65, 8.65, 5.76]]}}, "density": {"method": "The volume that VASP's r²SCAN gave after the learned potential's quench.", "known_error": "Against 31 measured amorphous metals it was 3% high on average, and its root-mean-square error in a change was 9%.", "g_per_cm3": 8.17}}